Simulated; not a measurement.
{"formula": "MnSn2", "space_group": "I4/mcm", "property": "Mössbauer parameters", "of": {"nucleus": "119Sn"}, "method": {"name": "r²SCAN", "program": "dft", "known_error": "In our tests its isomer shifts missed 27 measured ones by 0.12 mm/s on average, and its splittings were typically a quarter off, and too large for tin(II)."}, "notes": ["The parameters are for atoms at rest. Velocities are for the γ ray of 23.87 keV. The splitting has the sign of eQVzz, for the excited level's tabulated quadrupole moment Q of −132 mb (Stone, IAEA, INDC(NDS)-0833, 2021).", "The hyperfine field rests on the calculated magnetic order, leaves out its orbital and dipolar parts, and isn't given as a value. At Sb in Pd₂MnSb it was 15% too large (Phys. Rev. C 13, OSTI 7362589).", "The isomer shift is against CaSnO₃ or SnO₂, from the density at the nucleus by a straight line that is fitted to the measured shifts of 27 sites. How well it ranks similar crystals hasn't been tested.", "Spin–orbit coupling is left out, which can move the gradients at and beside Sn. In our tests it moved some heavy elements' by next to nothing, and Bi's in Bi₂Se₃ by over half.", "The gradients are those of the magnetic state, whose order, uneven filling of the orbitals or slight distortion can give a site a gradient or an asymmetry that the structure's symmetry forbids.", "Where the asymmetry is near 1, the signs and Vzz's axis say little.", "A range runs over a site's atoms, which the magnetic state makes differ.", "The remaining notes are on the crystal's structure and ground state.", "A crystal with this formula and space group has been made, but this one began from another, predicted structure, and needn't have the same arrangement of atoms.", "r²SCAN puts grey tin, the reference for Sn, about 0.1 eV per atom too far below white tin, the metal (against the real difference in Mehl et al., arXiv:2010.07168). So a metal's formation energy can be about 0.1 eV too high for each Sn atom, as our fit to measured intermetallics also finds, with a wide scatter. That changes its energy above the hull only where elemental Sn is a competing phase.", "r²SCAN can give a metal moments that are too large, or that the real one lacks, and can choose the wrong order.", "r²SCAN's large moments on Mn made several metals' volumes over 5% too large in our tests."], "caution": "The crystal's structure or ground state is in some doubt; see the notes after the results.", "structure": {"cell": {"a": 6.701, "c": 11.579}, "sites": [["Mn", "4a", 0, 0, 0.25], ["Mn", "4c", 0, 0, 0], ["Sn", "16l", 0.1612, 0.6612, 0.1311]], "relaxed_in": "r²SCAN", "starting_structure": "a calculated one from the Alexandria database"}, "values": {"sites": {"Sn": {"isomer_shift_mm_per_s": 2.28, "quadrupole_splitting_mm_per_s": 1.06, "Vzz_1e21_V_per_m2": {"from": 11.2, "to": 12.5}, "asymmetry": {"from": 0.29, "to": 1.0}, "contact_hyperfine_field_T": null}}}, "ground_state": {"method": "r²SCAN", "program": "dft", "energy_above_hull_meV_per_atom": 62, "magnetic_order": "antiferromagnetic"}, "notes_on_the_results": {"notes": ["At Sn the asymmetry is so near 1 that the quadrupole splitting and Vzz have no sign.", "At Sn the calculation gives a contact hyperfine field of zero.", "By Löwdin's projections, Sn's valence shell holds 1.57 s and 2.71 p electrons, of which the p orbital along the axis of Vzz holds 1.05 electrons, and the two across it 0.83 each on average. These counts move charge from anions to cations, so they compare only between sites with like neighbours, and to about 0.03 electron. In our tests such counts followed large changes of a gradient, but not always those of about 10%. In a few test crystals an s electron was worth about +3.6 mm/s of shift, and a p electron −0.4.", "The remaining notes are on the crystal's structure and ground state.", "Another structure of this formula, a measured one (COD 2207460) in space group I4/mcm too but with its atoms arranged differently, lies 12 meV per atom below the crystal.", "In its magnetic order, a distortion shifts atoms by up to 0.03 Å, which is averaged out in the structure that is given."]}, "run_times": {"this_property": ["r²SCAN single point with electric field gradients, 2 runs (12 atoms, spin-polarised): 31 s (432 k-points) and 2.1 min (800 k-points) on 16 vCPUs.", "r²SCAN single point (12 atoms, 432 k-points, spin-polarised): 90 s on 16 vCPUs (Intel Xeon).", "Together these used 66 vCPU-minutes."]}}